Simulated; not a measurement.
{"material": "amorphous AlPO₄ on SiGe₃", "family": "amorphous insulators on silicon, germanium and other cubic channels", "design": {"channel": "SiGe3", "host": "Al", "guest": "P", "share": 0.5, "nitrogen": 0}, "what": "one periodic stack of amorphous AlPO₄ and SiGe₃(001), with two interfaces", "formula": "Al23Ge64O108P23Si24", "method": "A stack is periodic, with two abrupt interfaces on SiGe₃(001), and has no native oxide, interlayer, hydrogen or fixed charge. The insulator has just enough extra anions to take the electrons of the faces' cut bonds. The channel is an unstrained, ordered cell of eight atoms, and not a random alloy. The insulator was melted and quenched between the faces by the learned potential PET-MAD, with every mass set to 25 u, under restraints that keep the channel whole, its back bonds free of anions, the anions apart and the film unpolarised. Then r²SCAN relaxed it for up to about eight steps at one k-point, with the channel's inner planes held, and lined up the two sides by the potentials at their atoms. The insulator's edges are medians over 6 cells of the glass alone, which PET-MAD quenched and r²SCAN relaxed. They are from PBE0 with 1/ε∞ of exact exchange, in one snapshot of PET-MAD's zero-point and 300 K vibrations. The channel's edges are HSE06's at r²SCAN's lattice, with the valence edge raised as spin–orbit coupling raises r²SCAN's. The code is our DFT code, but for the channel's lattice and spin–orbit shift and the glass's ε∞, which are VASP's.", "check_against_measurements": {"summary": "This method failed its check, against internal photoemission from one group on 12 channels and photoemission from seven groups on silicon. Between channels, a change in the insulator's conduction edge over the channel's valence edge was 0.68 eV off (root mean square), where 0.5 was allowed and predicting no change gives 0.70. A change of insulator was 0.69 eV off for electrons, against 0.64, and 0.87 for holes, against 0.92. Without silica, both were about twice as far off as predicting no change. Against internal photoemission, the conduction edges of insulators other than silica lay 0.5 eV too low on silicon, on average, and 0.5 eV too high on germanium. Barriers for holes were 0.7 eV too high on average, and Al₂O₃'s and HfO₂'s on silicon 0.9 to 2.3 eV too high. Nine of the alloy channels weren't compared, SiGe among them. The channel's gap, which the barrier for electrons subtracts, is unchecked, as are the density, the permittivity and the bonds.", "properties": {}}, "caveats": ["The potential feels no long-range field, and it sets where the ions near the interface end up, and so the interface's dipole. Melting eight pairs again in r²SCAN moved their mean barriers by up to 0.7 eV, and the standard errors leave that out.", "A stack has a gap if r²SCAN gives it over 0.3 eV at its one k-point. The others are averaged in, and the mean is unsound if they are the majority.", "By our own rule, a cell is partly crystallised if its cations' strongest Bragg peak is over half a perfect crystal's. Glassy ones have 0.15 to 0.4 of it, and some lie between.", "The hybrid's gaps of these glasses can miss those of real films by about 2 eV either way. Silica's is 9.9 eV against a measured 8.9 (Afanas'ev and Stesmans, 2000)."], "this_stack": {"electron_barrier_ev": 4.994, "hole_barrier_ev": 3.25, "r2scan_gap_at_one_k_point_ev": 0.07}, "mean_of_all_stacks": {"electron_barrier_ev": 3.928, "hole_barrier_ev": 4.32, "percent_with_a_gap": 50.0}, "partly_crystallised": false, "strongest_bragg_peak_of_the_cations": 0.224, "mean_atom_of_the_channel_faces": {"bonds_to_insulator_anions": 1.875, "bonds_to_insulator_cations": 0.062, "bonds_along_the_face": 0.125, "share_with_under_four_bonds": 0.0}, "largest_force_left_ev_angstrom": 0.076, "quench_ps": 13.8, "structure_from_learned_potential": {"lattice_angstrom": [[11.229, 0.0, 0.0], [0.0, 11.229, 0.0], [0.0, 0.0, 33.277]], "sites_fractional": [["Ge", 0.0148, 0.98, 0.4237], ["Ge", 0.2716, 0.2684, 0.4214], ["Ge", 0.0006, 0.5116, 0.4177], ["Ge", 0.3199, 0.7803, 0.428], ["Ge", 0.5078, 0.0055, 0.4032], ["Ge", 0.7108, 0.2053, 0.4218], ["Ge", 0.4918, 0.4657, 0.4191], ["Ge", 0.7729, 0.8029, 0.422], ["Ge", 0.3635, 0.1306, 0.3737], ["Ge", 0.3862, 0.6202, 0.3812], ["Ge", 0.884, 0.1212, 0.384], ["Ge", 0.8602, 0.6322, 0.3809], ["Si", 0.1332, 0.3817, 0.3801], ["Si", 0.1463, 0.8654, 0.3827], ["Si", 0.6287, 0.3617, 0.3778], ["Si", 0.6438, 0.8828, 0.3702], ["Si", 0.2444, 0.9953, 0.3371], ["Si", 0.2524, 0.5052, 0.3386], ["Si", 0.7645, 0.0104, 0.3352], ["Si", 0.7463, 0.4967, 0.3388], ["Ge", 0.0033, 0.2545, 0.3403], ["Ge", 0.0042, 0.7513, 0.3403], ["Ge", 0.5004, 0.2509, 0.3353], ["Ge", 0.5068, 0.75, 0.3373], ["Ge", 0.1264, 0.1236, 0.2953], ["Ge", 0.3736, 0.3764, 0.2953], ["Ge", 0.1264, 0.6236, 0.2953], ["Ge", 0.3736, 0.8764, 0.2953], ["Ge", 0.6264, 0.1236, 0.2953], ["Ge", 0.8736, 0.3764, 0.2953], ["Ge", 0.6264, 0.6236, 0.2953], ["Ge", 0.8736, 0.8764, 0.2953], ["Ge", 0.0014, 0.9986, 0.2521], ["Ge", 0.2486, 0.2514, 0.2521], ["Ge", 0.0014, 0.4986, 0.2521], ["Ge", 0.2486, 0.7514, 0.2521], ["Ge", 0.5014, 0.9986, 0.2521], ["Ge", 0.7486, 0.2514, 0.2521], ["Ge", 0.5014, 0.4986, 0.2521], ["Ge", 0.7486, 0.7514, 0.2521], ["Ge", 0.3736, 0.1236, 0.21], ["Ge", 0.3736, 0.6236, 0.21], ["Ge", 0.8736, 0.1236, 0.21], ["Ge", 0.8736, 0.6236, 0.21], ["Si", 0.1264, 0.3764, 0.21], ["Si", 0.1264, 0.8764, 0.21], ["Si", 0.6264, 0.3764, 0.21], ["Si", 0.6264, 0.8764, 0.21], ["Si", 0.2486, 0.9986, 0.1687], ["Si", 0.2486, 0.4986, 0.1687], ["Si", 0.7486, 0.9986, 0.1687], ["Si", 0.7486, 0.4986, 0.1687], ["Ge", 0.0014, 0.2514, 0.1687], ["Ge", 0.0014, 0.7514, 0.1687], ["Ge", 0.5014, 0.2514, 0.1687], ["Ge", 0.5014, 0.7514, 0.1687], ["Ge", 0.1264, 0.1236, 0.1265], ["Ge", 0.3736, 0.3764, 0.1265], ["Ge", 0.1264, 0.6236, 0.1265], ["Ge", 0.3736, 0.8764, 0.1265], ["Ge", 0.6264, 0.1236, 0.1265], ["Ge", 0.8736, 0.3764, 0.1265], ["Ge", 0.6264, 0.6236, 0.1265], ["Ge", 0.8736, 0.8764, 0.1265], ["Ge", 0.0041, 0.9968, 0.0811], ["Ge", 0.2479, 0.2563, 0.082], ["Ge", 0.0032, 0.4994, 0.0832], ["Ge", 0.2403, 0.7617, 0.0848], ["Ge", 0.4988, 0.9997, 0.0848], ["Ge", 0.76, 0.247, 0.0825], ["Ge", 0.5078, 0.4956, 0.0818], ["Ge", 0.7538, 0.7453, 0.0815], ["Ge", 0.3728, 0.1251, 0.0431], ["Ge", 0.3681, 0.6302, 0.0475], ["Ge", 0.8888, 0.1181, 0.0343], ["Ge", 0.8819, 0.6185, 0.0379], ["Si", 0.139, 0.3949, 0.0389], ["Si", 0.1257, 0.8798, 0.0356], ["Si", 0.6472, 0.3782, 0.0405], ["Si", 0.6243, 0.8757, 0.044], ["Si", 0.2718, 0.9925, 0.9979], ["Si", 0.2247, 0.5629, 0.001], ["Si", 0.7178, 0.0182, 0.0045], ["Si", 0.7863, 0.4756, 0.9927], ["Ge", 0.0059, 0.2792, 0.9975], ["Ge", 0.0534, 0.7016, 0.9997], ["Ge", 0.5224, 0.2359, 0.0061], ["Ge", 0.4655, 0.779, 0.0062], ["O", 0.971, 0.7826, 0.7072], ["P", 0.7818, 0.2084, 0.9126], ["O", 0.9211, 0.8018, 0.6348], ["Al", 0.7145, 0.5789, 0.9038], ["Al", 0.846, 0.0436, 0.7236], ["O", 0.4318, 0.4506, 0.8338], ["O", 0.2209, 0.4158, 0.8427], ["Al", 0.9322, 0.441, 0.7443], ["P", 0.468, 0.4868, 0.689], ["O", 0.5513, 0.9386, 0.5133], ["O", 0.0548, 0.5505, 0.818], ["O", 0.9652, 0.2386, 0.6374], ["O", 0.6182, 0.4655, 0.7923], ["O", 0.3806, 0.3679, 0.4399], ["O", 0.4863, 0.6985, 0.9602], ["Al", 0.0699, 0.8537, 0.7439], ["O", 0.6955, 0.176, 0.543], ["P", 0.9808, 0.564, 0.4901], ["O", 0.5257, 0.66, 0.8121], ["O", 0.0234, 0.7037, 0.949], ["O", 0.6925, 0.2779, 0.938], ["O", 0.2281, 0.069, 0.9601], ["Al", 0.5641, 0.4956, 0.5091], ["P", 0.161, 0.1106, 0.7318], ["Al", 0.5571, 0.3599, 0.9226], ["P", 0.6783, 0.9044, 0.5039], ["O", 0.6429, 0.4532, 0.8834], ["O", 0.0753, 0.7598, 0.8667], ["O", 0.1598, 0.1156, 0.5328], ["O", 0.049, 0.7036, 0.584], ["Al", 0.296, 0.6765, 0.7111], ["O", 0.8693, 0.1421, 0.9435], ["O", 0.74, 0.835, 0.537], ["O", 0.573, 0.2787, 0.5964], ["O", 0.5471, 0.9849, 0.6963], ["O", 0.4281, 0.892, 0.4276], ["O", 0.0942, 0.1546, 0.6927], ["O", 0.3178, 0.0311, 0.4872], ["O", 0.8531, 0.2899, 0.8861], ["P", 0.3191, 0.4476, 0.8097], ["O", 0.1898, 0.7371, 0.743], ["O", 0.167, 0.9747, 0.7294], ["O", 0.927, 0.459, 0.4643], ["Al", 0.866, 0.302, 0.8295], ["O", 0.7251, 0.1056, 0.8893], ["Al", 0.7734, 0.6786, 0.5404], ["O", 0.8782, 0.3658, 0.7827], ["O", 0.6585, 0.588, 0.5328], ["O", 0.6757, 0.8582, 0.8205], ["P", 0.6345, 0.5999, 0.7922], ["O", 0.4036, 0.5635, 0.7206], ["O", 0.4501, 0.3559, 0.7013], ["Al", 0.0031, 0.6576, 0.9001], ["O", 0.7725, 0.9522, 0.965], ["O", 0.3669, 0.8889, 0.9866], ["P", 0.4008, 0.8157, 0.5883], ["O", 0.0958, 0.111, 0.8998], ["O", 0.9112, 0.1605, 0.5169], ["O", 0.0654, 0.6162, 0.4557], ["O", 0.3124, 0.7378, 0.6104], ["Al", 0.2861, 0.5843, 0.6306], ["O", 0.0981, 0.1534, 0.7699], ["O", 0.1134, 0.2597, 0.9579], ["O", 0.8963, 0.387, 0.9814], ["O", 0.9815, 0.0015, 0.9842], ["O", 0.4146, 0.5133, 0.6474], ["O", 0.9251, 0.9324, 0.9109], ["P", 0.0862, 0.4564, 0.8491], ["O", 0.85, 0.6477, 0.8874], ["O", 0.3825, 0.7853, 0.6903], ["O", 0.5853, 0.0582, 0.8242], ["Al", 0.9946, 0.0658, 0.7987], ["O", 0.7492, 0.6287, 0.8154], ["O", 0.1017, 0.0078, 0.4676], ["Al", 0.3953, 0.2639, 0.7398], ["O", 0.5088, 0.1528, 0.7458], ["O", 0.6003, 0.5158, 0.6855], ["P", 0.364, 0.6722, 0.5183], ["P", 0.1758, 0.1653, 0.9289], ["O", 0.1967, 0.209, 0.4635], ["Al", 0.5814, 0.3841, 0.839], ["Al", 0.718, 0.1274, 0.8371], ["P", 0.4094, 0.6119, 0.9341], ["O", 0.6779, 0.8231, 0.4657], ["O", 0.7587, 0.7356, 0.682], ["O", 0.7273, 0.541, 0.9554], ["Al", 0.7179, 0.5958, 0.7069], ["O", 0.9016, 0.8782, 0.4392], ["O", 0.3585, 0.93, 0.5683], ["P", 0.8993, 0.9974, 0.9477], ["O", 0.5817, 0.516, 0.4571], ["Al", 0.4197, 0.0186, 0.5278], ["P", 0.7851, 0.1543, 0.5083], ["P", 0.9825, 0.2399, 0.6806], ["P", 0.562, 0.9277, 0.816], ["O", 0.6128, 0.1082, 0.994], ["Al", 0.0515, 0.5366, 0.6868], ["O", 0.047, 0.7713, 0.7922], ["O", 0.8838, 0.1883, 0.7084], ["O", 0.6374, 0.7095, 0.884], ["O", 0.4736, 0.1547, 0.5418], ["O", 0.3746, 0.7429, 0.4789], ["O", 0.4937, 0.2814, 0.881], ["P", 0.5692, 0.2467, 0.554], ["O", 0.9481, 0.9746, 0.7565], ["O", 0.885, 0.8398, 0.8373], ["O", 0.284, 0.1626, 0.7269], ["O", 0.4722, 0.304, 0.9641], ["O", 0.5236, 0.9341, 0.7686], ["O", 0.0517, 0.5178, 0.5253], ["O", 0.5945, 0.1027, 0.4338], ["O", 0.2358, 0.6827, 0.531], ["P", 0.8685, 0.815, 0.679], ["O", 0.3875, 0.6741, 0.894], ["O", 0.2125, 0.5118, 0.5941], ["O", 0.6959, 0.2781, 0.8287], ["O", 0.8343, 0.9452, 0.6823], ["Al", 0.1399, 0.5944, 0.5604], ["O", 0.7453, 0.2378, 0.4725], ["O", 0.0737, 0.516, 0.8904], ["P", 0.3944, 0.1748, 0.8808], ["O", 0.8343, 0.651, 0.5884], ["O", 0.3284, 0.3538, 0.7765], ["O", 0.6477, 0.6514, 0.7499], ["O", 0.1982, 0.5987, 0.6751], ["O", 0.5636, 0.3461, 0.5223], ["O", 0.4402, 0.0714, 0.9034], ["O", 0.0156, 0.3671, 0.699], ["O", 0.448, 0.7365, 0.5514], ["O", 0.8696, 0.1366, 0.8188], ["O", 0.0688, 0.9595, 0.8284], ["Al", 0.7654, 0.7464, 0.8503], ["O", 0.9735, 0.5845, 0.6432], ["P", 0.5699, 0.0355, 0.7388], ["O", 0.8493, 0.5232, 0.7109], ["O", 0.7516, 0.0186, 0.4929], ["O", 0.4628, 0.8701, 0.8399], ["O", 0.018, 0.3436, 0.8438], ["O", 0.8889, 0.6553, 0.5031], ["Al", 0.498, 0.7246, 0.8592], ["Al", 0.4843, 0.8696, 0.6694], ["O", 0.2755, 0.5657, 0.792], ["O", 0.477, 0.4996, 0.9302], ["O", 0.4119, 0.548, 0.5155], ["O", 0.5037, 0.8489, 0.6175], ["Al", 0.1301, 0.6272, 0.7784], ["O", 0.3453, 0.17, 0.8397], ["O", 0.0579, 0.5418, 0.7403], ["P", 0.9458, 0.6789, 0.6121], ["P", 0.0187, 0.8344, 0.8341], ["P", 0.1925, 0.0921, 0.4913], ["O", 0.7031, 0.0484, 0.7452], ["O", 0.2857, 0.234, 0.9118], ["O", 0.286, 0.5842, 0.9552]]}, "structure_after_r2scan": {"lattice_angstrom": [[11.229, 0.0, 0.0], [0.0, 11.229, 0.0], [0.0, 0.0, 33.277]], "sites_fractional": [["Ge", 0.9957, 0.975, 0.4234], ["Ge", 0.2629, 0.2666, 0.4189], ["Ge", 0.9877, 0.5041, 0.4176], ["Ge", 0.3085, 0.779, 0.4257], ["Ge", 0.4992, 0.001, 0.4045], ["Ge", 0.7037, 0.1987, 0.4251], ["Ge", 0.4861, 0.4599, 0.419], ["Ge", 0.7592, 0.7958, 0.4207], ["Ge", 0.3589, 0.1271, 0.3738], ["Ge", 0.3814, 0.6173, 0.382], ["Ge", 0.8737, 0.1184, 0.3844], ["Ge", 0.8537, 0.6279, 0.3806], ["Si", 0.126, 0.3816, 0.3797], ["Si", 0.1379, 0.8684, 0.3837], ["Si", 0.6255, 0.3571, 0.3793], ["Si", 0.6354, 0.8822, 0.37], ["Si", 0.2413, 0.9929, 0.3368], ["Si", 0.2493, 0.5041, 0.3384], ["Si", 0.7596, 0.007, 0.335], ["Si", 0.7423, 0.4924, 0.3385], ["Ge", 0.998, 0.251, 0.3402], ["Ge", 0.0013, 0.7489, 0.3405], ["Ge", 0.4985, 0.2473, 0.3357], ["Ge", 0.5017, 0.7465, 0.3373], ["Ge", 0.1264, 0.1236, 0.2953], ["Ge", 0.3736, 0.3764, 0.2953], ["Ge", 0.1264, 0.6236, 0.2953], ["Ge", 0.3736, 0.8764, 0.2953], ["Ge", 0.6264, 0.1236, 0.2953], ["Ge", 0.8736, 0.3764, 0.2953], ["Ge", 0.6264, 0.6236, 0.2953], ["Ge", 0.8736, 0.8764, 0.2953], ["Ge", 0.0014, 0.9986, 0.2521], ["Ge", 0.2486, 0.2514, 0.2521], ["Ge", 0.0014, 0.4986, 0.2521], ["Ge", 0.2486, 0.7514, 0.2521], ["Ge", 0.5014, 0.9986, 0.2521], ["Ge", 0.7486, 0.2514, 0.2521], ["Ge", 0.5014, 0.4986, 0.2521], ["Ge", 0.7486, 0.7514, 0.2521], ["Ge", 0.3736, 0.1236, 0.21], ["Ge", 0.3736, 0.6236, 0.21], ["Ge", 0.8736, 0.1236, 0.21], ["Ge", 0.8736, 0.6236, 0.21], ["Si", 0.1264, 0.3764, 0.21], ["Si", 0.1264, 0.8764, 0.21], ["Si", 0.6264, 0.3764, 0.21], ["Si", 0.6264, 0.8764, 0.21], ["Si", 0.2486, 0.9986, 0.1687], ["Si", 0.2486, 0.4986, 0.1687], ["Si", 0.7486, 0.9986, 0.1687], ["Si", 0.7486, 0.4986, 0.1687], ["Ge", 0.0014, 0.2514, 0.1687], ["Ge", 0.0014, 0.7514, 0.1687], ["Ge", 0.5014, 0.2514, 0.1687], ["Ge", 0.5014, 0.7514, 0.1687], ["Ge", 0.1264, 0.1236, 0.1265], ["Ge", 0.3736, 0.3764, 0.1265], ["Ge", 0.1264, 0.6236, 0.1265], ["Ge", 0.3736, 0.8764, 0.1265], ["Ge", 0.6264, 0.1236, 0.1265], ["Ge", 0.8736, 0.3764, 0.1265], ["Ge", 0.6264, 0.6236, 0.1265], ["Ge", 0.8736, 0.8764, 0.1265], ["Ge", 0.0025, 0.9974, 0.0818], ["Ge", 0.2441, 0.2583, 0.0832], ["Ge", 0.9994, 0.503, 0.0832], ["Ge", 0.2408, 0.7602, 0.0852], ["Ge", 0.4955, 0.001, 0.0851], ["Ge", 0.7459, 0.2574, 0.0847], ["Ge", 0.5052, 0.4977, 0.0827], ["Ge", 0.7514, 0.7469, 0.0821], ["Ge", 0.3672, 0.1271, 0.0444], ["Ge", 0.3667, 0.629, 0.0461], ["Ge", 0.8959, 0.1047, 0.0278], ["Ge", 0.8761, 0.6218, 0.0377], ["Si", 0.1356, 0.3961, 0.0397], ["Si", 0.1244, 0.8762, 0.0366], ["Si", 0.6391, 0.3804, 0.0387], ["Si", 0.6189, 0.8735, 0.0446], ["Si", 0.266, 0.9946, 0.0007], ["Si", 0.2175, 0.5634, 0.0017], ["Si", 0.7057, 0.0179, 0.0055], ["Si", 0.7808, 0.4784, 0.9936], ["Ge", 0.0008, 0.2846, 0.9988], ["Ge", 0.0468, 0.7013, 0.9996], ["Ge", 0.513, 0.2365, 0.0066], ["Ge", 0.4605, 0.7817, 0.0054], ["O", 0.9528, 0.7702, 0.7059], ["P", 0.7628, 0.2079, 0.9134], ["O", 0.9034, 0.7867, 0.6331], ["Al", 0.6996, 0.5734, 0.9042], ["Al", 0.8207, 0.03, 0.722], ["O", 0.4118, 0.4424, 0.8347], ["O", 0.2013, 0.4055, 0.8432], ["Al", 0.911, 0.4287, 0.7452], ["P", 0.4425, 0.4827, 0.6883], ["O", 0.5197, 0.9173, 0.5101], ["O", 0.0359, 0.5442, 0.8197], ["O", 0.9377, 0.2354, 0.6383], ["O", 0.5991, 0.4535, 0.7922], ["O", 0.3733, 0.3615, 0.4384], ["O", 0.4705, 0.7103, 0.9572], ["Al", 0.047, 0.8433, 0.7439], ["O", 0.6502, 0.1514, 0.5413], ["P", 0.9447, 0.5385, 0.4902], ["O", 0.5101, 0.6482, 0.8112], ["O", 0.0089, 0.6942, 0.9494], ["O", 0.6769, 0.2784, 0.9396], ["O", 0.2157, 0.0738, 0.9642], ["Al", 0.5332, 0.4756, 0.509], ["P", 0.1347, 0.1022, 0.7316], ["Al", 0.5398, 0.3581, 0.924], ["P", 0.6478, 0.8819, 0.5027], ["O", 0.6213, 0.4499, 0.8843], ["O", 0.0569, 0.755, 0.8674], ["O", 0.1519, 0.1254, 0.5298], ["O", 0.0163, 0.6772, 0.5803], ["Al", 0.2642, 0.6675, 0.7089], ["O", 0.8538, 0.1413, 0.9433], ["O", 0.7009, 0.8078, 0.5363], ["O", 0.5245, 0.263, 0.5921], ["O", 0.5092, 0.971, 0.6946], ["O", 0.4259, 0.881, 0.4286], ["O", 0.0652, 0.1404, 0.6925], ["O", 0.2842, 0.0116, 0.482], ["O", 0.8332, 0.2887, 0.8866], ["P", 0.2995, 0.4388, 0.8103], ["O", 0.1651, 0.727, 0.7433], ["O", 0.1436, 0.9661, 0.7305], ["O", 0.902, 0.4382, 0.46], ["Al", 0.8455, 0.2948, 0.8301], ["O", 0.7049, 0.1037, 0.8912], ["Al", 0.7349, 0.6523, 0.5418], ["O", 0.8525, 0.3597, 0.7839], ["O", 0.6188, 0.5612, 0.5384], ["O", 0.657, 0.8433, 0.8165], ["P", 0.6183, 0.5874, 0.7914], ["O", 0.3797, 0.5629, 0.7193], ["O", 0.425, 0.3524, 0.7017], ["Al", 0.9869, 0.6492, 0.9001], ["O", 0.7592, 0.9516, 0.9654], ["O", 0.3639, 0.8958, 0.9881], ["P", 0.358, 0.7957, 0.5848], ["O", 0.0837, 0.1025, 0.9029], ["O", 0.8748, 0.1257, 0.5314], ["O", 0.0334, 0.6029, 0.4596], ["O", 0.2699, 0.719, 0.6072], ["Al", 0.2504, 0.5661, 0.63], ["O", 0.0708, 0.1454, 0.7696], ["O", 0.1014, 0.2631, 0.9572], ["O", 0.8885, 0.3871, 0.9822], ["O", 0.9651, 0.006, 0.9852], ["O", 0.3853, 0.5068, 0.6471], ["O", 0.9169, 0.9286, 0.9129], ["P", 0.0671, 0.4478, 0.8499], ["O", 0.8345, 0.6388, 0.8867], ["O", 0.3385, 0.7802, 0.6855], ["O", 0.5709, 0.0447, 0.8238], ["Al", 0.9685, 0.0559, 0.7978], ["O", 0.7333, 0.6161, 0.8145], ["O", 0.0619, 0.0159, 0.4697], ["Al", 0.371, 0.256, 0.739], ["O", 0.4822, 0.1416, 0.7439], ["O", 0.5756, 0.5105, 0.684], ["P", 0.3268, 0.653, 0.5146], ["P", 0.1625, 0.1628, 0.9309], ["O", 0.179, 0.1997, 0.4578], ["Al", 0.562, 0.3786, 0.8396], ["Al", 0.6969, 0.1204, 0.8385], ["P", 0.3995, 0.6113, 0.9348], ["O", 0.6576, 0.8064, 0.4633], ["O", 0.742, 0.7225, 0.6806], ["O", 0.7196, 0.5404, 0.956], ["Al", 0.6992, 0.5843, 0.7049], ["O", 0.8873, 0.8687, 0.4388], ["O", 0.3155, 0.9055, 0.5622], ["P", 0.8823, 0.9991, 0.9473], ["O", 0.5737, 0.5027, 0.4586], ["Al", 0.3839, 0.9951, 0.5235], ["P", 0.7578, 0.1274, 0.5135], ["P", 0.9553, 0.23, 0.6814], ["P", 0.5445, 0.9156, 0.8141], ["O", 0.6036, 0.109, 0.9944], ["Al", 0.014, 0.5301, 0.6884], ["O", 0.0242, 0.7637, 0.793], ["O", 0.8558, 0.1762, 0.7084], ["O", 0.6226, 0.702, 0.8829], ["O", 0.4319, 0.1332, 0.5376], ["O", 0.3309, 0.7387, 0.4784], ["O", 0.4755, 0.2768, 0.8829], ["P", 0.5257, 0.226, 0.5503], ["O", 0.9218, 0.9634, 0.7561], ["O", 0.8647, 0.835, 0.8392], ["O", 0.2553, 0.1596, 0.7264], ["O", 0.4545, 0.2952, 0.9641], ["O", 0.4979, 0.9251, 0.7679], ["O", 0.0114, 0.4865, 0.5253], ["O", 0.5836, 0.0995, 0.4353], ["O", 0.1989, 0.6474, 0.5275], ["P", 0.851, 0.8024, 0.6773], ["O", 0.3761, 0.6576, 0.8926], ["O", 0.1823, 0.487, 0.5938], ["O", 0.674, 0.2703, 0.8307], ["O", 0.8176, 0.9327, 0.6803], ["Al", 0.106, 0.5625, 0.5593], ["O", 0.7481, 0.2145, 0.4762], ["O", 0.0568, 0.5066, 0.8916], ["P", 0.3787, 0.1708, 0.8826], ["O", 0.8001, 0.6383, 0.5895], ["O", 0.3098, 0.3435, 0.7776], ["O", 0.6325, 0.6361, 0.7489], ["O", 0.1646, 0.5853, 0.6748], ["O", 0.5261, 0.3228, 0.5174], ["O", 0.4239, 0.0647, 0.9044], ["O", 0.9911, 0.3533, 0.7015], ["O", 0.4078, 0.7121, 0.5493], ["O", 0.8476, 0.1287, 0.8201], ["O", 0.047, 0.9538, 0.8283], ["Al", 0.748, 0.7357, 0.8485], ["O", 0.9445, 0.5686, 0.642], ["P", 0.541, 0.0233, 0.7362], ["O", 0.8345, 0.5146, 0.7097], ["O", 0.7252, 0.9955, 0.4945], ["O", 0.4467, 0.8595, 0.8394], ["O", 0.9983, 0.3355, 0.8442], ["O", 0.8451, 0.621, 0.5031], ["Al", 0.4833, 0.7141, 0.8578], ["Al", 0.4418, 0.8632, 0.6655], ["O", 0.2551, 0.5563, 0.7926], ["O", 0.4711, 0.5003, 0.9376], ["O", 0.3826, 0.5341, 0.5069], ["O", 0.4596, 0.8358, 0.6136], ["Al", 0.1087, 0.6177, 0.779], ["O", 0.3316, 0.1607, 0.8411], ["O", 0.0347, 0.5308, 0.742], ["P", 0.917, 0.6615, 0.6106], ["P", 0.9985, 0.8282, 0.8345], ["P", 0.1698, 0.0898, 0.4883], ["O", 0.6747, 0.0327, 0.7406], ["O", 0.2721, 0.2294, 0.9124], ["O", 0.275, 0.5864, 0.9556]]}, "definitions": "The barrier for holes is the channel's valence edge less the insulator's, and that for electrons is the insulator's conduction edge less the channel's. By our own rule, the glass's valence edge passes over one filled level for every 20 anions, which in oxides usually puts it 0.2 to 0.7 eV under the highest, and with nitrogen can put it further. Its conduction edge passes over up to as many empty levels that are spread over fewer than ten atoms.", "run_times": ["r²SCAN and HSE06 on the channel's crystal in our DFT code (8 atoms): 227 s on 16 vCPUs (AMD EPYC).", "melt, quench and vibrations of the glass with PET-MAD, 6 runs (114 atoms): 1,860 to 2,666 s each on 4 vCPUs (AMD EPYC, Intel Xeon).", "r²SCAN relaxation of the glass in our DFT code, 6 runs (114 atoms): 264 to 468 s each on 16 vCPUs (AMD EPYC, Intel Xeon).", "levels of the glass in our DFT code, once with HSE06 and twice with dielectric-dependent PBE0, 6 runs (114 atoms): 201 to 422 s each on 16 vCPUs (AMD EPYC).", "melt and quench of the insulator on the channel with PET-MAD, 10 runs (242 atoms): 917 to 1,650 s each on 16 vCPUs (AMD EPYC).", "r²SCAN relaxation of the stack in our DFT code, 10 runs (242 atoms): 209 to 518 s each on 16 vCPUs (AMD EPYC, Intel Xeon)."]}